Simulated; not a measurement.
{"material": "amorphous Zr₅₅Ti₃₈Hf₇", "family": "amorphous metals", "design": {"base": "Zr", "second": "Ti", "second_percent": 38, "third": "Hf", "third_percent": 7, "fourth": null, "fourth_percent": 0}, "nominal_atomic_percent": {"Hf": 7.0, "Ti": 38.0, "Zr": 55.0}, "method": "The learned potential PET-MAD-S 1.6 cooled 6 melts of about 100 atoms (starting temperature 1700 to 2000 K) at 14 to 140 K/ps, with its pressure corrected to DFT's, to 45% of their starting temperature, and then to 300 K in a few ps. r²SCAN then relaxed each glass's atoms and volume at 0 K. So fast a quench leaves more disorder than a real glass has, and the composition may really crystallise or unmix. VASP then calculated the cells in r²SCAN at one k-point, without spin. A cell counts as relaxed if no force is over 0.15 eV/Å. A learned potential proposes how the ions follow a strain, and directions in which it slides are pinned. That can leave one cell's modulus a fifth too high. The moduli are Voigt's averages, an upper bound. Neighbours are counted within the mean of their solid-angle shells, and their means are over the atoms. The mean bond length averages each kind of bond's median. In the list of neighbours alone, the pairs of Hf and Zr with any metal are instead counted up to the first minimum in each pair's radial distribution function, pooled over our metallic glasses: 4.02 Å for Hf–Hf, 3.94 Å for Hf–Ti, 4.12 Å for Hf–Zr, 4.06 Å for Ti–Zr and 4.18 Å for Zr–Zr. Those minima are broad, and cutoffs that were 0.1 Å shorter would lower the count around Hf by 3% and Zr by 3%. The longest of those pairs needn't touch. The solid-angle shells leave out a large atom's furthest neighbours, so the mean coordination number is under this list's average of 13.3, and the mean bond length is shorter than it would be over this list's pairs. Counts up to those minima weren't in the check against measurements. The formation energy is from the elements' crystals and molecules, whose runs had their own cutoff and k-meshes, with no correction.", "check_against_measurements": {"summary": "Against measurements on amorphous metals, this method's mean error, and its root-mean-square error in a change, were: density 3% high and 9% (31 cases); Young's modulus 9% low and 17% (58 cases, and 2 with no value). Over amorphous materials of all sorts, they were 1% high and 2% for 50 bond lengths, and 1% high and 13% for 53 coordination numbers. No formation energy or thermal conductivity was compared. Magnetisations were compared almost only for alloys rich in Fe, Co and Ni. The spins start parallel, so a dilute alloy can keep a moment here and really be no ferromagnet, as Co₄₅Y₅₅ did, with 0.12 T.", "properties": {"density": {"bar": "missed, with an error in a change of 9%, against a bar of 5.5% and 80% for predicting no change", "least_change_taken_as_resolved": "10%"}, "Young's modulus": {"bar": "missed, with an error in a change of 17% (20% among films), against a bar of 11% and 81% for predicting no change", "least_change_taken_as_resolved": "22%"}}}, "caution": "Some of these results are doubtful; see the notes after them.", "density_g_per_cm3": {"mean": 6.4, "standard_error": 0.003, "cells": 5}, "youngs_modulus_gpa": null, "mean_coordination": {"mean": 12.044, "standard_error": 0.062, "cells": 5}, "mean_bond_length_angstrom": {"mean": 3.082, "standard_error": 0.003, "cells": 5}, "formation_energy_ev_per_atom": {"mean": 0.138, "standard_error": 0.001, "cells": 5}, "reuss_lower_bound_on_youngs_modulus_gpa": null, "neighbours": {"Hf": {"Hf": {"number": 0.8, "median_distance_angstrom": 3.132}, "Ti": {"number": 5.257, "median_distance_angstrom": 3.016}, "Zr": {"number": 7.429, "median_distance_angstrom": 3.205}}, "Ti": {"Hf": {"number": 0.968, "median_distance_angstrom": 3.016}, "Ti": {"number": 4.432, "median_distance_angstrom": 2.879}, "Zr": {"number": 6.963, "median_distance_angstrom": 3.073}}, "Zr": {"Hf": {"number": 0.945, "median_distance_angstrom": 3.205}, "Ti": {"number": 4.811, "median_distance_angstrom": 3.073}, "Zr": {"number": 8.189, "median_distance_angstrom": 3.235}}}, "notes_on_the_results": {"why_null": "Values of youngs_modulus_gpa and reuss_lower_bound_on_youngs_modulus_gpa that aren't known to be sound are left out.", "remarks": ["3 of the 6 melts showed Bragg peaks at first, and ended amorphous only when cooled again, faster.", "1 of the 6 melts ended with crystallites or stacked layers, and is left out."]}, "run_times": ["melt and quench on the learned potential PET-MAD-S 1.6 (with VASP's single points, to correct its pressure), 6 runs (100 atoms): 6,911 to 15,997 s each on 4 vCPUs (AMD EPYC).", "r²SCAN relaxation in VASP, 5 runs (100 atoms): 2,101 to 3,839 s each on 16 vCPUs (AMD EPYC, Intel Xeon).", "r²SCAN elastic constants in VASP, 5 runs (100 atoms): 2,113 to 4,499 s each on 16 vCPUs (AMD EPYC, Intel Xeon)."]}